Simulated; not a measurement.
{"formula": "Cu2Al2TeSe3", "space_group": "C2", "property": "electric field gradients and quadrupole couplings", "method": {"name": "r²SCAN", "program": "dft", "known_error": "In our tests on 74 crystals, 83 quadrupole couplings of various elements lay typically 10% from the measured ones, and within 25% four times in five, though small ones can be far off."}, "notes": ["The gradients are for atoms at rest. Vzz is the tensor's principal value of largest size. A coupling is the size of eQVzz/h, for the isotope's tabulated quadrupole moment Q (Stone, IAEA, INDC(NDS)-0833, 2021). A site's number counts its element's sites in the structure's order.", "Spin–orbit coupling is left out, which can move the gradients at and beside Te. In our tests it moved some heavy elements' by next to nothing, and Bi's in Bi₂Se₃ by over half.", "The remaining notes are on the crystal's structure and ground state.", "r²SCAN puts Cu's and Ag's filled d levels too high, so such a compound's gap is typically 0.6 to 1.1 eV too narrow, and can close."], "caution": "Some of these results are doubtful; see the notes after them.", "structure": {"cell": {"a": 12.588, "b": 5.706, "c": 5.711, "beta": 116.32}, "sites": [["Cu", "4c", 0.131, 0, 0.8682], ["Al", "4c", 0.1294, 0.5246, 0.3908], ["Te", "2a", 0, 0.2562, 0], ["Se", "2b", 0, 0.7639, 0.5], ["Se", "4c", 0.2499, 0.2649, 0.746]], "relaxed_in": "r²SCAN", "starting_structure": "a calculated one from the Open Quantum Materials Database"}, "values": {"sites": {"Cu": {"Vzz_1e21_V_per_m2": 0.84, "asymmetry": 0.22, "Vzz_axis": "at 75° to its shortest bond (to Se)", "isotope": "63Cu", "quadrupole_coupling_size_MHz": 4.47, "highest_NQR_line_MHz": 2.25}, "Al": {"Vzz_1e21_V_per_m2": 0.158, "asymmetry": 0.91, "isotope": "27Al", "quadrupole_coupling_size_MHz": 0.561, "highest_NQR_line_MHz": 0.151}, "Te": {"Vzz_1e21_V_per_m2": -18.4, "asymmetry": 0.82}, "Se1": {"Vzz_1e21_V_per_m2": 10.4, "asymmetry": 0.81}, "Se2": {"Vzz_1e21_V_per_m2": -11.3, "asymmetry": 0.65}}}, "ground_state": {"method": "r²SCAN", "program": "dft", "energy_above_hull_meV_per_atom": 16, "magnetic_order": "none"}, "notes_on_the_results": {"notes": ["By Löwdin's projections, Cu's d orbitals hold 9.86 electrons, and dxy + dx²−y² − (dxz + dyz)/2 − dz² is 0.00, with z along the axis of Vzz. These counts move charge from anions to cations, so they compare only between sites with like neighbours, and to about 0.03 electron. A positive imbalance makes Vzz more positive, but uneven p orbitals, which aren't counted, often outweigh it.", "Where the asymmetry is near 1, Vzz's sign and axis say little."]}, "run_times": {"this_property": ["r²SCAN single point with electric field gradients (8 atoms, 200 k-points): 13 s on 4 vCPUs (AMD EPYC).", "r²SCAN single point (8 atoms, 200 k-points): 20 s on 4 vCPUs (AMD EPYC).", "Together these used 2.2 vCPU-minutes."]}}